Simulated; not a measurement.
{"formula": "AgCu3Mn4O12", "space_group": "Im-3", "property": "orbital make-up of the electronic states", "method": {"name": "r²SCAN+U (U = 3 eV on Cu and 1.7 eV on Mn), with Löwdin's projections of the states", "program": "our DFT code", "known_error": "In our tests on eleven compounds of Cr to Ni, VASP's U, which acts on other orbitals than our DFT code's, gave the d states 1 to 9 points more of the valence edge, in one made the lowest empty state another band's, and moved the d states' centre up by up to 0.4 eV and the anion's p down by up to 0.6 in the five where those were compared, while another choice of orbitals often changes a share by 10 to 60% of itself."}, "notes": ["Our DFT code projects the states on free atoms' orbitals, made orthogonal by Löwdin's method, and our own script averages over energy, so counts and shares are approximate.", "A shell's centre is the mean energy of the middle 80% of its filled states, over all its element's atoms, and its marks are the means around their 10% and 90% points. Its count includes its share of the bonds, so a formally empty shell has one too.", "What a shell has below the lowest energy that is counted, as in the 2s bands of N, O and F, is left out, so its count can be short.", "Energies are from the Fermi level, and states are counted down to −12 eV. A shell may have gaps between its marks, so its centre is a mean and needn't be a level. Weight in a distant band can pull a mark far out, and the centre too.", "The U lowers the filled states of the shell that it acts on and raises the empty ones, so these figures depend on its size.", "Densities of states are of both spins, and are converged to about 5%, except beside narrow peaks and in dips. Those at the Fermi level are averaged over about 0.1 eV, so beside a steep edge they take in its tail.", "The rest of the states lies in shells that aren't named, such as most elements' outer s, or in no orbital, as between the atoms. Most metals' empty p shells aren't projected on, so their neighbours' counts and shares take in part of that weight.", "The remaining notes are on the crystal's structure and ground state.", "r²SCAN+U can choose the wrong magnetic order, or give one to a crystal that really has none."], "caution": "The crystal's structure or ground state is in some doubt; see the notes after the results.", "values": {"filled_shells": {"Ag 4d": {"electrons_per_atom": 9.7, "centre_eV": -1.78, "lower_mark_eV": -3.6, "upper_mark_eV": -0.3}, "Cu 3d": {"electrons_per_atom": 9.2, "centre_eV": -3.39, "lower_mark_eV": -5.8, "upper_mark_eV": -1.6}, "Mn 3d": {"electrons_per_atom": 4.8, "centre_eV": -4.48, "lower_mark_eV": -6.5, "upper_mark_eV": -1.7}, "O 2p": {"electrons_per_atom": 5.0, "centre_eV": -3.43, "lower_mark_eV": -6.2, "upper_mark_eV": -0.6}}, "states_at_the_fermi_level_per_eV_per_atom": 0.46, "mean_states_per_eV_per_atom_in_ranges_from_the_fermi_level": {"−1.5 to 0 eV": 0.7, "−0.3 to 0 eV": 0.76, "0 to 0.3 eV": 0.17, "0 to 1.5 eV": 0.12}, "shares_at_the_fermi_level_percent": {"O 2p": 64, "Ag 4d": 23, "Mn 3d": 6, "Cu 3d": 6, "the rest": 2}, "states_at_the_fermi_level_per_eV_per_atom_of_its_element": {"Ag 4d": 2.09, "Cu 3d": 0.17, "Mn 3d": 0.14, "O 2p": 0.48}}, "structure": {"cell": {"a": 7.208}, "sites": [["Ag", "2a", 0, 0, 0], ["Cu", "6b", 0, 0.5, 0.5], ["Mn", "8c", 0.25, 0.25, 0.25], ["O", "24g", 0, 0.186, 0.3059]], "relaxed_in": "r²SCAN+U (U = 3 eV on Cu and 1.7 eV on Mn)", "starting_structure": "a calculated one from the Alexandria database"}, "ground_state": {"method": "r²SCAN+U", "program": "our DFT code", "energy_above_hull_meV_per_atom": 62, "magnetic_order": "ferrimagnetic"}, "notes_on_the_results": {"notes": ["Within 1.5 eV of the Fermi level the density of states, per eV and atom and averaged over about 0.1 eV, is highest (1.00) at −0.60 eV. It stays above half of that from −0.83 to −0.03 eV. Unaveraged, it is under 0.002, as in a gap or a very light band, from about +0.28 to +0.53 eV.", "The remaining notes are on the crystal's structure and ground state.", "The electrons with a U may settle in several states, and this is the lowest that a search found in this cell.", "The ground state's Fermi level lies about 0.2 eV below a gap of about 0.3 eV, with 1 hole between them for every 20 atoms.", "The crystal comes out as a metal with its U, which suits insulators: a U favours moments, and an order of charges or orbitals that would open a gap can be missed."]}, "run_times": {"this_property": ["Our DFT code, r²SCAN+U single point with density of states (20 atoms, 7×7×7 k-mesh, 13×13×13 k-mesh for the density of states, spin-polarised): 44 s on 16 vCPUs (AMD EPYC)."]}}